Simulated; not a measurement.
{"film": "amorphous In–Ga–Zn oxide (In:Ga:Zn = 4:1:1)", "defect": "one added F", "method": "Plane-wave PAW DFT in our DFT code, at the one k-point (¼, ¼, ¼) and at the film's own fixed lattice. r²SCAN found the structures, with the middle of a smooth cutoff at 330 eV in the searches and then at 540 eV. HSE06, DD-PBE0 and HISS are single points at those structures, at 510 eV. DD-PBE0 has 1/ε∞ = 0.257 of exact exchange, by the film's calculated ε∞, and HISS is a double range-separated hybrid. An even number of electrons was relaxed without spin, and then tested for a lower magnetic state in r²SCAN, but not in the hybrids. \"HSE06, relaxed\" is no single point, but has each structure converged again in HSE06. At each charge DFT relaxed starting structures about the site. Where a first round of those gave a form of the wanted sort, with an even number of electrons, a learned potential proposed more. The lowest form of that sort was taken, which needn't be the lowest in the cell. Where hops were searched, it then settled, step by step, into any lower minimum that it reaches with its charge kept, either over less than 0.2 eV or, if that minimum is no hop away, by a way no higher than its lowest hop. The film wasn't annealed about it. Only the ion F⁻ was searched, between the film's atoms or in the place of an O that it pushes out. The first starts lay within about 3.5 Å of the chosen O, and were followed wherever they relaxed to. A formation energy has the Fermi level at the same method's conduction edge, counts F from ½F₂ at rest, and has Kumagai and Oba's correction for a charge's images. A site that has no such form, as one that traps nothing, has no value. Two sites that lead to one form count once. Each quantity is over the sites that have it in all the methods shown, if there are at least four, and a method that lacks over a fifth of its sites isn't shown. Any groups are by the metals about the defect's anion, or for a level or a filling about the O that was taken out.", "film's_making": "The film is modelled by 7 cubic, periodic and stoichiometric cells of 174 atoms, with no surface and no hydrogen of their own. A learned potential cooled each from a melt, at 10 K/ps from 1,900 to 700 K, at no pressure. 1 more of this film's cells was dropped for beginning to crystallise. r²SCAN relaxed the cells to zero pressure, though a cube keeps a shear stress of about 1 GPa, and aged them: it put a vacancy (neutral, and +2) or a proton at each O, or a hydride beside each metal atom, relaxed, undid that and relaxed again, and kept any form that was over 0.04 eV lower with no O–O or metal–metal bond. A wider search can still find lower ones. A sputtered or ALD film isn't made so, and its structure may differ.", "known_errors": {"levels": "At 30 sites of ten such defects in three compositions, r²SCAN's search was repeated with up to twice the starts and other random shakes. Of their 55 forms, 51 kept their energy within 0.05 eV. The other four differed by 0.3 to 0.5 eV (20 to 35% of r²SCAN's mean gap), two each way, so a search can miss a lower form. In cells four times as large, relaxed again in r²SCAN at the lower cutoff and with no new search, 55 formation energies moved by 0.13 eV, and 39 levels by 0.12 (root mean squares; both about 9% of that gap). Those of charged added O, of two holes and of two trapped electrons moved by up to 0.5. At the same structures, 16 r²SCAN levels differed in VASP by 0.04 eV, and 47 formation energies by 0.08 (root mean squares; 3 and 6% of that gap)."}, "lab_check": {"levels": "No energy or level of this defect in an amorphous film was compared with a measurement, so those and their trends with composition are unchecked. In crystals, the enthalpies of making ZnF₂ and GaF₃ from their metals' oxides and F₂, with O₂ given off, were compared with measured ones, at 298 K and with r²SCAN's harmonic modes. HSE06's were 2.5% off (0.05 eV for each F; a root mean square), within our bar of 0.2 eV, r²SCAN's and DD-PBE0's 3%, and HISS's 6%. HSE06's gap of amorphous InGaZnO₄ is 21% under measured ones, and DD-PBE0's and HISS's are 8 to 9% over."}, "density_g/cm³": 6.37, "sites": "14 in 7 cells, each an O that was chosen at random, apart from its cell's others", "of_which_had_their_hops_searched,_and_so_could_settle_lower": 14, "mean_gap_eV": {"r²SCAN": 1.17, "HSE06": 2.21, "DD-PBE0": 2.96, "HISS": 3.11, "HSE06, relaxed": 2.28}, "the formation energy at charge −1, in eV": {"sites": 13, "mean": {"r²SCAN": -3.04, "HSE06": -2.98, "DD-PBE0": -3.33, "HISS": -3.68, "HSE06, relaxed": -3.01}, "standard_deviation": {"r²SCAN": 0.22, "HSE06": 0.23, "DD-PBE0": 0.23, "HISS": 0.29, "HSE06, relaxed": 0.23}, "least": {"r²SCAN": -3.49, "HSE06": -3.41, "DD-PBE0": -3.77, "HISS": -4.11, "HSE06, relaxed": -3.44}, "most": {"r²SCAN": -2.64, "HSE06": -2.57, "DD-PBE0": -2.91, "HISS": -3.15, "HSE06, relaxed": -2.62}, "HSE06's_mean_by_the_metals": {"In2": "-3.08 at 5 sites", "In3": "-2.85 at 3 sites"}}}